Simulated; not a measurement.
{"formula": "CsZnMnF6", "space_group": "Imma", "property": "refractive index and optical absorption", "method": {"name": "r²SCAN+U by independent particles, moved to HSE06's gap, without excitons, local fields, phonons or spin–orbit coupling", "program": "dft", "known_error": "We have no test on magnets, and in our tests on 54 other crystals with direct gaps over 1.2 eV, it missed the refractive index measured below the gap by 3% on average."}, "notes": ["The onsets share the error of HSE06's gap. In our tests on 44 magnetic insulators of 3d metals, HSE06 missed the measured gap, mostly an edge of absorption, by 0.7 eV on average, and was usually too wide.", "The remaining notes are on the crystal's structure and ground state.", "In our tests on five chlorides and bromides, the gap in r²SCAN with a U was up to 1.5 eV too narrow. We have tested no fluoride, whose gap may be several eV too narrow.", "r²SCAN+U can choose the wrong magnetic order, or give one to a crystal that really has none."], "caution": "Some of these results are doubtful; see the notes after them.", "structure": {"cell": {"a": 7.166, "b": 7.692, "c": 10.259}, "sites": [["Cs", "4e", 0, 0.25, 0.6214], ["Zn", "4c", 0.25, 0.25, 0.25], ["Mn", "4a", 0, 0, 0], ["F", "4e", 0, 0.25, 0.3238], ["F", "4e", 0, 0.25, 0.9216], ["F", "16j", 0.1872, 0.0563, 0.1198]], "relaxed_in": "r²SCAN+U (U = 1.7 eV on Mn)", "starting_structure": "a calculated one from the Alexandria database"}, "values": {"refractive_index_at_long_wavelengths": 1.53, "electronic_permittivity": 2.33, "refractive_index_at_589_nm": 1.54, "refractive_index_at_589_nm_by_polarisation": {"along a": 1.56, "along b": 1.5, "along c": 1.56}, "birefringence_at_long_wavelengths": 0.053, "birefringence_at_589_nm": 0.059, "abbe_number": 44, "onset_of_direct_absorption_at_1_per_μm_eV": 3.68, "onset_above_band_gap_eV": 0.1, "onset_of_direct_absorption_at_10_per_μm_eV": 4.93, "direct_absorption_at_589_nm_per_μm": 0, "efficiency_of_an_ideal_solar_cell_0.5_μm_thick_by_direct_absorption_percent": 0.5}, "ground_state": {"method": "r²SCAN+U", "program": "dft", "energy_above_hull_meV_per_atom": 2, "magnetic_order": "antiferromagnetic"}, "notes_on_the_results": {"notes": ["Every transition is moved up by 1.82 eV, which makes the least direct gap 3.59 eV, as in HSE06. That is also its band gap, to within 0.02 eV.", "The transition across r²SCAN+U's least direct gap is forbidden or nearly so: its Kane energy 2|p|²/m is under 0.01 eV. No transition at that point up to 3.0 eV higher has a mean Kane energy of 1 eV.", "Some polarisation reaches 1 per μm at 3.66 eV, but from 3.90 to 4.65 eV none does, and only at 4.75 eV do they all. By axis, it is first reached at 3.71 eV along a, 4.66 eV along b and 3.66 eV along c. In between, the strongest absorption falls back to 0.00 per μm, at 4.20 eV.", "Up to 11 eV, the mean ε₂, smoothed by 0.1 eV, has peaks of 0.59 at 5.0 eV, 0.64 at 5.7 eV, 1.1 at 7.1 eV and 1.4 at 9.6 eV.", "The shift exceeds the gap that it corrects, so the strength of the absorption near the edge is uncertain. Where that absorption is strong, the index is uncertain too, even at long wavelengths. In a magnet one shift for all transitions is crude, and those within an ion's own shell, which colour many such crystals, are missing.", "A weaker band lies below the main absorption, and the onset at 1 per μm may be either's."]}, "run_times": {"this_property": ["HSE06 single point with band energies (36 atoms, 18 k-points, bands at 7 k-points, spin-polarised): 98 s on 32 vCPUs (Intel Xeon).", "r²SCAN+U single point with independent-particle optics (36 atoms, 72 k-points, 36-point k-mesh for the optics, 292 bands, k·p interpolation between the k-points, spin-polarised): 78 s on 16 vCPUs (AMD EPYC).", "r²SCAN+U single point with independent-particle optics (36 atoms, 72 k-points, 1 k-point for the optics, 73 empty bands, spin-polarised): 2.9 min on 16 vCPUs (Intel Xeon).", "Together these used 2.0 vCPU-hours."]}}